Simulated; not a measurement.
{"film": "amorphous Ga–Zn oxide (Ga:Zn = 2:1)", "defect": "one added H", "method": "Plane-wave PAW DFT in VASP 6.6.1, with the potentials In_d, Ga_d_GW, Zn, O and H, at 450 eV, in a periodic amorphous cell of about 72 metal atoms, made self-consistent at the one k-point (¼, ¼, ¼). Each run begins with a rough one in PBEsol, which in a charged cell gives a BRMIX warning, as it starts from neutral atoms. Every run is a single point at a structure that r²SCAN relaxed in our DFT code, in a cell that a learned potential had quenched. A defect's structure is a minimum from a search about one site. It needn't be the lowest there, nor its charge the stable one. The cell has one defect for about 100 O, and a uniform background cancels any charge. Its O are matched to the perfect film's by the least movement, which also names any vacant site, and a distance from the defect is from the nearest of that site and its H. r²SCAN and LAK are meta-GGAs, and HSE06 is a screened hybrid. A shift is a core electron's binding energy, as XPS sees it, less its element's mean in the perfect cell. An initial-state shift has no hole, and is that of the depth of r²SCAN's 1s level, for the metals too. A shift with the hole comes from the cost in total energy of taking an electron from one atom's O 1s, In 3d, Ga 2p or Zn 2p shell and out of the cell, while the valence electrons relax, without spin, and the atoms and the other core electrons are held. That cost less the 1s level's depth is set against its mean over eight O, or two atoms of that metal, drawn at random from the perfect cell, and the difference is added to the initial-state shift. A defect's cell is aligned with the perfect one on the levels of the half of the atoms that lie furthest from the defect. The atoms described are any hydroxyl's O, the nearest metal to any H on metal and, where electrons are trapped, the nearby metal or pair of metals whose spheres gain most s electrons in r²SCAN. Beside an H, those must also match the metals that hold the electrons in our DFT code. If that leaves no O or no metal, the most changed one is added, which is that within 4 Å whose 1s level the defect moves most, up or down. In, Ga and Zn count as bonded to O within 2.65, 2.35 and 2.5 Å, and to H within 2.45, 2.2 and 2.25, and H to O within 1.3.", "film's_making": "The film is modelled by 8 cubic, periodic and stoichiometric cells of 168 atoms, with no surface and no hydrogen of their own. A learned potential cooled each from a melt, at 10 K/ps from 1,900 to 700 K, at no pressure. r²SCAN relaxed the cells to zero pressure, though a cube keeps a shear stress of about 1 GPa, and aged them: it put a vacancy (neutral, and +2) or a proton at each O, or a hydride beside each metal atom, relaxed, undid that and relaxed again, and kept any form that was over 0.04 eV lower with no O–O or metal–metal bond. A wider search can still find lower ones. A sputtered or ALD film isn't made so, and its structure may differ.", "known_errors": "An initial-state shift can have the wrong sign beside a defect: in our first 450 or so defects, r²SCAN's hole added 0.4 to 1.0 eV at a hydroxyl, and took 0.3 to 1.0 eV from a metal with trapped electrons, 0.2 ± 0.1 from a hydride's metal and 0.1 ± 0.2 from an O beside a vacancy. Beside a charged defect that was alone, with no free carriers, the shifts would be roughly 0.2 eV higher for each positive charge and lower for each negative one, which can be 100% of them, and that isn't added. The few drawn atoms leave the zero of the shifts with a hole unsure by about 0.04 eV, or 8% of a shift of 0.5 eV. In five defects' cells, a cutoff of 600 eV or four k-points moved r²SCAN's shifts by at most 0.01 eV, or 2% of their mean size. Between gases, such shifts were within about 5% of those of PySCF with all electrons, though each metal had only two or three gases. No larger cell was tried, and no second code has repeated a film.", "lab_check": "Against hydroxyls' measured O 1s shifts in eight crystalline hydroxides and oxyhydroxides, r²SCAN's were 14% (0.16 eV) off on average, mostly too small, which passes our bar of 25%. LAK's and HSE06's were 12% off. In amorphous InGaZnO₄, ZnGa₂O₄ and ZnAl₂O₄, seven separations of O 1s from a metal's line, less the same in that metal's own oxide, were 92% (0.23 eV) off in r²SCAN, which misses that bar, though the sources themselves scatter by 0.1 to 0.3 eV. The shifts of metal–metal bonds in GaSe and InSe had the right sign and were 33% too small, but are too few for a test. No shift at a vacancy or a hydride was checked.", "series": "XPS shifts: added H atoms in amorphous Ga–Zn oxide (Ga:Zn = 2:1)", "cell": {"name": "cell 8, site 148", "atoms_with_no_defect": "Ga48 Zn24 O96", "side_Å": 12.94, "film's_density_g/cm³": 5.08}, "charge": "+1", "hydrogen_is": "a hydroxyl", "atoms_within_4_Å_of_the_defect_or_described_below,_by_their_numbers_in_this_cell,_xyz_in_Å": "H 168: 0.00 0.00 0.00; O 124: -0.14 -0.41 0.89; O 130: 0.70 0.94 -1.28; Zn 57: 1.47 -1.15 1.54; Ga 35: -1.83 -0.75 1.54; O 97: 2.26 -1.34 -0.37; Ga 16: 2.43 0.16 -1.38; Ga 31: 1.36 2.48 -0.11; O 94: -0.51 2.74 0.61; Ga 26: -0.55 1.06 -2.64; O 102: -1.18 -0.68 -2.83; O 116: -2.65 -1.77 0.27; O 96: -2.10 1.66 -1.76; O 157: -2.29 0.91 2.08; Zn 64: -2.55 -1.40 -1.60; Ga 40: -1.03 2.22 2.29; O 78: 3.08 1.61 -0.49; Ga 8: -2.01 3.03 -0.46; O 148: 2.04 2.58 1.62; O 81: 2.93 -0.23 2.37; O 109: -1.59 -1.55 3.18", "about_this_form": ["The film doesn't go back once this defect is undone, so its changes include a lasting rearrangement."], "atoms": [{"line": "O 1s of atom 124", "is": "a hydroxyl's O", "neighbours_(and_how_many_O_each_metal_has)": "Ga at 1.84 Å (4 O), Zn at 1.89 Å (4 O); H at 0.987 Å", "from_the_defect_Å": 0.99, "in_the_perfect_film": "Zn at 1.85 Å (4 O), Ga at 1.86 Å (4 O), Ga at 1.88 Å (4 O)", "moved_from_there_Å": 0.37, "initial-state_shift_in_r²SCAN_eV": 0.73, "of_which_the_change_from_the_perfect_film_eV": 0.97, "shift_with_the_hole_eV": {"r²SCAN": 1.43, "LAK": 1.54, "HSE06": 1.44}}, {"line": "Ga 2p of atom 40", "is": "the most changed metal within 4 Å", "neighbours": "O at 1.83, 1.83, 1.85 and 1.89 Å; nearest metal Ga at 2.85 Å", "from_the_defect_Å": 3.35, "in_the_perfect_film": "O at 1.85, 1.88, 1.88 and 1.89 Å; nearest metal Ga at 2.72 Å", "moved_from_there_Å": 1.01, "initial-state_shift_in_r²SCAN_eV": 0.3, "of_which_the_change_from_the_perfect_film_eV": 0.35, "shift_with_the_hole_eV": {"r²SCAN": 0.29, "LAK": 0.3, "HSE06": 0.3}}], "other_atoms_within_4_Å": {"columns": "the atom (and its neighbours), its distance from the defect in Å, its initial-state shift in r²SCAN, and the change in that from the perfect film, in eV", "rows": ["O 130 (Ga3) 1.74 0.34 0.43", "Zn 57 (4 O) 2.42 0.06 0.21", "Ga 35 (4 O) 2.51 0.26 0.30", "O 97 (Ga2Zn) 2.66 -0.07 -0.07", "Ga 16 (4 O) 2.80 -0.11 0.10", "Ga 31 (5 O) 2.83 -0.06 0.04", "O 94 (Ga3) 2.85 0.46 0.43", "Ga 26 (4 O) 2.90 0.49 0.18", "O 102 (Ga2Zn2) 3.15 0.54 0.08", "O 116 (Ga2Zn) 3.20 0.74 -0.02", "O 96 (Ga3) 3.21 0.59 0.17", "O 157 (Ga2Zn) 3.23 0.12 0.69", "Zn 64 (4 O) 3.32 0.39 0.00", "O 78 (Ga2Zn) 3.51 -0.66 -0.03", "Ga 8 (4 O) 3.67 0.12 0.24", "O 148 (Ga2Zn) 3.67 -0.56 -0.27", "O 81 (GaZn2) 3.78 -0.82 0.06", "O 109 (Ga3) 3.88 0.49 0.22"]}, "initial-state_shifts_in_r²SCAN_of_the_cell's_95_O_other_than_a_hydroxyl's": {"mean_change_from_the_perfect_film_of_the_11_within_4_Å_eV": 0.15, "greatest_eV": {"here": 1.03, "at_the_same_sites_in_the_perfect_film": 0.85}, "number_over_+0.8_eV": {"here": 1, "at_the_same_sites_in_the_perfect_film": 1}}, "rough_addition_to_the_shifts_beside_the_defect_if_it_were_alone,_with_no_background_or_free_carriers,_as_a_point_charge_in_the_film's_calculated_static_permittivity_eV": 0.25, "mean_seconds_for_one_hole_on_16_vCPUs,_with_the_last_two_starting_from_r²SCAN's_orbitals": {"the start in PBEsol": 254, "r²SCAN": 282, "LAK": 278, "HSE06": 2322}, "run_times": ["r²SCAN ground state, with core levels and field gradients, in VASP, 2 runs (168 to 169 atoms): 549 to 736 s each on 16 vCPUs (AMD EPYC, Intel Xeon).", "single points with a core hole in r²SCAN, then LAK, then HSE06, in VASP, 2 runs (169 atoms): 2,925 to 3,349 s each on 16 vCPUs (Intel Xeon).", "LAK ground state, with core levels and field gradients, in VASP (169 atoms): 638 s on 16 vCPUs (AMD EPYC).", "HSE06 ground state, with core levels and field gradients, in VASP (169 atoms): 2,947 s on 16 vCPUs (Intel Xeon)."]}